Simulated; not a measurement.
{"formula": "Ag2CuAlF6", "space_group": "C2/m", "property": "relaxed structure and formation energy", "method": {"name": "r²SCAN", "program": "dft", "known_error": "On oxides and halides in our tests, it missed measured formation enthalpies by 0.07 eV per atom and volumes by 1% on average. Its competing phases and elements may have used any of our builds. Put on one zero, their energies agreed within 0.13 meV per atom in nine of ten, but about one magnetic run in fifty ended in another state."}, "notes": ["A learned potential took the relaxation's first steps, and DFT finished it. No distortion of lower symmetry was looked for, except any that an order of spins or orbitals brings, so the crystal may be unstable against one.", "The hull is built from a list of measured and predicted phases of these elements, in the same method. Most of those were relaxed by a learned potential and then loosely by DFT, which in a few left the potential's cell as it was.", "In our tests the cohesive energies of 22 transition metals missed by 0.4 eV per atom on average, and a compound carries its elements' errors in proportion.", "A label such as F1 counts that element's sites, in the structure's order.", "The formation energy is relative to fcc Ag, fcc Cu, fcc Al and F₂ molecules.", "Our list of phases has no other structure of this formula, so none was compared.", "r²SCAN puts Cu's and Ag's filled d levels too high, so such a compound's gap is typically 1 to 2 eV too narrow, and can close."], "structure": {"cell": {"a": 6.694, "b": 8.421, "c": 4.959, "beta": 110.58}, "sites": [["Ag", "4g", 0, 0.1659, 0], ["Cu", "2c", 0, 0, 0.5], ["Al", "2d", 0, 0.5, 0.5], ["F", "4i", 0.2905, 0, 0.6628], ["F", "8j", 0.143, 0.3484, 0.7457]], "relaxed_in": "r²SCAN", "before_relaxation": {"source": "a calculated one from the Alexandria database", "space_group": "C2/m", "cell": {"a": 6.836, "b": 8.6, "c": 5.116, "beta": 111.89}, "sites": [["Ag", "4g", 0, 0.1656, 0], ["Cu", "2c", 0, 0, 0.5], ["Al", "2d", 0, 0.5, 0.5], ["F", "4i", 0.2903, 0, 0.6519], ["F", "8j", 0.1415, 0.3495, 0.7476]]}}, "values": {"formation_energy_eV_per_atom": -2.257, "energy_above_hull_meV_per_atom": 95, "cohesive_energy_eV_per_atom": 4.11, "band_gap_eV": 1.78, "gap_is_direct": false, "least_direct_gap_eV": 1.84, "density_g_per_cm3": 5.33, "volume_Å3_per_atom": 13.09, "magnetic_order": "none", "dimensions_of_bonding": 3, "is_polar": false, "nearest_neighbours_Å": {"Al–F": 1.79, "Cu–F": 1.82, "Ag–F": 2.28}, "neighbours": {"Ag": "4 F (2 at 2.28 and 2 at 2.39 Å), 1 Ag at 2.79 Å and 2 Cu at 2.85 Å [AgF₄, with angles of 78, 100, 106 and 174°]", "Cu": "2 F at 1.82 Å (180° apart) and 4 Ag at 2.85 Å", "Al": "6 F (4 at 1.79 and 2 at 1.85 Å) [AlF₆ octahedron]", "F1": "1 Cu at 1.82 Å and 1 Al at 1.85 Å (Cu–F–Al 131°)", "F2": "1 Al at 1.79 Å and 2 Ag at 2.28 and 2.39 Å"}, "shortest_distances_of_other_pairs_Å": {"Cu–Al": 3.35, "Ag–Al": 3.67}, "lowest_mixture_of_other_formulas": [{"formula": "AlF3", "space_group": "R-3c", "share_of_atoms": 0.4, "formation_energy_eV_per_atom": -3.87, "structure_is_from": "the Materials Project"}, {"formula": "Ag2F", "space_group": "P-3m1", "share_of_atoms": 0.3, "formation_energy_eV_per_atom": -0.847, "structure_is_from": "the Materials Project"}, {"formula": "CuF2", "space_group": "P2_1/c", "share_of_atoms": 0.3, "formation_energy_eV_per_atom": -1.833, "structure_is_from": "the Materials Project"}], "energy_above_that_mixture_meV_per_atom": 95}, "notes_on_the_results": {"notes": ["Through its 4 F, Ag shares edges with 2 Ag, and corners with 4 Al. Through its 6 F, Al shares corners with 8 Ag. That count leaves out Cu.", "No moments survive from a start with parallel spins.", "The band gap is indirect, from a point near k = (0.2, 0, 0.15) to Γ. The least direct gap lies at Γ. Here k is in the reciprocal axes of the conventional cell."]}, "run_times": {"relaxation_and_ground_state": ["The learned potential PET-MAD, first guess at the structure, which DFT may not use (10 atoms): 13 s on 4 vCPUs (Intel Xeon).", "r²SCAN single point, 2 runs (10 atoms): 13 s (80 k-points, spin-polarised) and 18 s (288 k-points) on 4 vCPUs (AMD EPYC).", "r²SCAN relaxation (10 atoms, 80 k-points, 7 steps): 20 s on 4 vCPUs (AMD EPYC).", "r²SCAN single point with band energies, 3 runs (10 atoms, 80 k-points): from 8 s (bands at 25 k-points) to 17 s (bands at 141 k-points) on 4 vCPUs (AMD EPYC), summing to 33 s.", "Together these used 6.5 vCPU-minutes."]}}